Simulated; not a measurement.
{"layers_of": "CH", "formula": "CH", "series": "Only the coverage changes.", "face": "Rh(111)", "about": "Part of a network of reactions for the thermal atomic layer deposition of Rh on itself. The slab was cut from the crystal at rev-vdW-DF2's lattice (a = 3.811 Å), and is 6.6 Å thick, with its lowest 50% of atoms held. In rev-vdW-DF2's tests of this slab with Cl, CO and an adatom, a finer k-mesh than the energies' moved an energy of adsorption by up to 0.01 eV (0.6%), a wider cell (where the site was the same) by 0.04 eV (2.1%), and more held layers by 0.06 eV (3.0%), where the percentages are of those energies' mean size. The clean slab has no moment in rev-vdW-DF2, but r²SCAN+rVV10 has a magnetic state that is 3 meV an atom lower, which isn't used.", "method": "Plane-wave PAW DFT in our DFT code. rev-vdW-DF2 made the structures and vibrations, from starts that learned potentials proposed, and r²SCAN+rVV10, optB88-vdW and RPBE are single points on those structures. optB88-vdW is close kin to rev-vdW-DF2, so their agreement shows little. RPBE has no dispersion, so it binds large fragments too weakly, to the slab and to each other. A star marks what is adsorbed. Energies are electronic, with no zero-point energy unless they say so. PET-MAD ran with D3 dispersion. The slab is Rh64, with its lowest 32 atoms held, in a cell of 1.01 nm² by 22.5 Å, with a dipole correction. Its k-mesh is 2×2 shifted for structures and 3×3 shifted for energies, which are extrapolated from a Gaussian smearing of 0.2 eV. Each energy had a search for lower electronic states. rev-vdW-DF2's also tested for a magnet, and the other methods have spin only where it found one. Each layer is the lowest that was found with every copy whole and touching the slab, and with no atom of the slab over about 1.8 Å from its site. It has to repeat with the cell, so an order that doesn't fit is missed. Copies may not come within bonding distance, of about 1.25 single bonds, except by metal, Si or B atoms, or as bare P. Nothing here tests a layer against breaking up, or against a compound of the film.", "known_errors": ["Against 9 binding energies of H, O and small molecules on Ru, Rh and Ir, derived from measurements, the mean absolute error was 0.33 eV (29% of the mean size) in rev-vdW-DF2, 0.49 (43%) in r²SCAN+rVV10, 0.33 (29%) in optB88-vdW and 0.29 (25%) in RPBE. In rev-vdW-DF2, all of them were too strong. RPBE's error is mostly that of NH₃ and two alkanes, which it binds too weakly or not at all. In rev-vdW-DF2, 7 differences between them of over 0.2 eV (0.61 on average) were 25% off, and 100% had the right sign. So rev-vdW-DF2 missed our pass mark (0.2 eV and 25%, with differences under 50% off and 85% right in sign). Trends between faces are barely tested. No measured case had a halogen, a precursor or a large ligand, or was on Mo or a compound.", "Against the 7 densest layers seen in vacuum on Ru and Rh, the mean absolute error was 0.10 of a layer (17% of the mean size) in rev-vdW-DF2, 0.14 (23%) in r²SCAN+rVV10, 0.10 (17%) in optB88-vdW and 0.08 (14%) in RPBE. Ours end where one more molecule binds by under 30 kT, partly at assumed temperatures, and Cl's and Br's were 56% and 31% too dense in rev-vdW-DF2, though slow sticking may limit the measured ones. Against 2 measured falls of binding with coverage on Ru, the mean absolute error was 0.18 eV (41% of the mean size) in rev-vdW-DF2, 0.15 (34%) in r²SCAN+rVV10, 0.18 (40%) in optB88-vdW and 0.07 (16%) in RPBE. So rev-vdW-DF2 met our pass mark (20% in the layers, and 0.2 eV and 50% in the falls). No measured case was of a large ligand, or on Mo or a compound.", "For 42 random fragments and faces, a search twice as long from another seed differed by 0.010 eV a copy on average over 216 counts (4% of their mean change with coverage), and 0.24 at worst, where no atom of the slab had moved by over 0.8 Å. Where one had, it was 0.037 eV a copy on average over 69 counts (11% of their mean change with coverage), and 0.23 at worst.", "In 54 random cases with no spin in the narrower cells, VASP's r²SCAN+rVV10 gave the changes in a copy's mean energy with coverage within 0.011 eV of this program's on average (2.4% of their mean size), and 0.05 eV at worst."], "search": "At each count the learned potential PET-MAD began 64 to 96 relaxations, of ordered and random arrangements and of changes to the lowest. Another learned potential also ranked the lowest, with short anneals. DFT relaxed up to 4 of each count, and a lower one may exist.", "reaction": "CH4(g) → CH* + 1.5 H2(g)", "how_to_read": "A further copy's energy is the mean for those added since the row before. Structures have z from the clean slab's highest atom. Distances between copies leave out H. Only the last listed copy vibrates, with everything else still, and it needn't be a typical one.", "clean_face_in_rev-vdW-DF2": {"sides_Å": [[10.78, 0.0], [-5.39, 9.34]], "repeats_of_its_smallest_cell": 16, "work_function_eV": 5.43, "highest_atoms_Å": "Rh -0.01 0.00 -2.17; Rh -1.35 2.34 -2.17; Rh -2.70 4.67 -2.17; Rh -4.05 7.00 -2.17; Rh 2.69 0.00 -2.17; Rh 1.34 2.34 -2.17; Rh -0.01 4.67 -2.17; Rh -1.35 7.01 -2.17; Rh 5.38 0.00 -2.17; Rh 4.04 2.34 -2.17; Rh 2.69 4.67 -2.17; Rh 1.34 7.01 -2.17; Rh 8.08 0.00 -2.17; Rh 6.73 2.34 -2.17; Rh 5.38 4.67 -2.17; Rh 4.04 7.01 -2.17; Rh -0.01 1.56 0.00; Rh -1.35 3.89 0.00; Rh -2.70 6.23 0.00; Rh -4.05 8.56 0.00; Rh 2.69 1.56 0.00; Rh 1.34 3.89 0.00; Rh -0.01 6.23 0.00; Rh -1.36 8.56 0.00; Rh 5.38 1.56 0.00; Rh 4.04 3.89 0.00; Rh 2.69 6.23 0.00; Rh 1.34 8.56 0.00; Rh 8.08 1.56 0.00; Rh 6.73 3.89 0.00; Rh 5.38 6.23 0.00; Rh 4.03 8.56 0.00"}, "layers": [{"copies": 1, "per_nm²": 1.0, "each_further_copy_eV": {"rev-vdW-DF2": 0.59, "r²SCAN+rVV10": 0.6, "optB88-vdW": 0.66, "RPBE": 1.02, "range": "0.43 eV, 60% of their mean size (0.07 eV without RPBE)", "signs": "agree"}, "in_rev-vdW-DF2": {"copies_by_their_bonds": {"C to 3 Rh": 1}, "bonds_to_the_slab_Å": {"C–Rh": "1.97"}, "mean_bader_charge_e": -0.28, "work_function_eV": 5.25, "largest_move_of_a_slab_atom_Å": 0.1, "the_last_copy's_wavenumbers_cm-1": "425 429 580 692 696 2958", "structure_Å": "C 0.00 9.34 1.21; H 0.00 9.34 2.32"}}, {"copies": 4, "per_nm²": 4.0, "each_further_copy_eV": {"rev-vdW-DF2": 0.66, "r²SCAN+rVV10": 0.67, "optB88-vdW": 0.72, "RPBE": 1.08, "range": "0.42 eV, 54% of their mean size (0.06 eV without RPBE)", "signs": "agree"}, "mean_of_all_copies_eV": {"rev-vdW-DF2": 0.64, "r²SCAN+rVV10": 0.66, "optB88-vdW": 0.7, "RPBE": 1.06}, "in_rev-vdW-DF2": {"copies_by_their_bonds": {"C to 3 Rh": 4}, "bonds_to_the_slab_Å": {"C–Rh": "1.96 to 1.97"}, "to_the_nearest_other_copy_Å": "4.67", "mean_bader_charge_e": -0.28, "work_function_eV": 4.77, "largest_move_of_a_slab_atom_Å": 0.1, "the_last_copy's_wavenumbers_cm-1": "416 421 592 686 690 2966", "structure_Å": "C 8.08 -0.01 1.25; H 8.08 0.00 2.36; C -2.70 9.33 1.25; H -2.70 9.33 2.36; C 2.69 4.66 1.25; H 2.69 4.67 2.36; C -2.70 4.66 1.25; H -2.70 4.67 2.36"}}, {"copies": 6, "per_nm²": 6.0, "each_further_copy_eV": {"rev-vdW-DF2": 0.77, "r²SCAN+rVV10": 0.81, "optB88-vdW": 0.82, "RPBE": 1.17, "range": "0.40 eV, 45% of their mean size (0.05 eV without RPBE)", "signs": "agree"}, "mean_of_all_copies_eV": {"rev-vdW-DF2": 0.68, "r²SCAN+rVV10": 0.71, "optB88-vdW": 0.74, "RPBE": 1.1}, "in_rev-vdW-DF2": {"copies_by_their_bonds": {"C to 3 Rh": 6}, "bonds_to_the_slab_Å": {"C–Rh": "1.95 to 2.00"}, "to_the_nearest_other_copy_Å": "3.19", "mean_bader_charge_e": -0.28, "work_function_eV": 4.46, "largest_move_of_a_slab_atom_Å": 0.18, "the_last_copy's_wavenumbers_cm-1": "397 405 632 730 749 2982", "structure_Å": "C 2.75 9.36 1.32; H 2.79 9.40 2.42; C -2.76 9.36 1.32; H -2.81 9.40 2.42; C 2.62 4.70 1.33; H 2.56 4.74 2.43; C 8.14 4.70 1.32; H 8.20 4.74 2.42; C 5.38 3.10 1.41; H 5.38 3.04 2.51; C -0.01 7.76 1.40; H -0.01 7.70 2.50"}}, {"copies": 8, "per_nm²": 7.9, "each_further_copy_eV": {"rev-vdW-DF2": 0.87, "r²SCAN+rVV10": 0.91, "optB88-vdW": 0.94, "RPBE": 1.3, "range": "0.43 eV, 43% of their mean size (0.07 eV without RPBE)", "signs": "agree"}, "mean_of_all_copies_eV": {"rev-vdW-DF2": 0.73, "r²SCAN+rVV10": 0.76, "optB88-vdW": 0.79, "RPBE": 1.15}, "in_rev-vdW-DF2": {"copies_by_their_bonds": {"C to 3 Rh": 8}, "bonds_to_the_slab_Å": {"C–Rh": "1.95 to 2.00"}, "to_the_nearest_other_copy_Å": "3.15", "mean_bader_charge_e": -0.28, "work_function_eV": 4.18, "largest_move_of_a_slab_atom_Å": 0.17, "the_last_copy's_wavenumbers_cm-1": "397 402 638 728 754 2986", "structure_Å": "C 1.34 7.05 1.38; H 1.35 7.12 2.48; C -4.05 7.05 1.38; H -4.04 7.12 2.48; C 4.04 5.42 1.41; H 4.03 5.36 2.51; C 4.04 0.75 1.41; H 4.03 0.69 2.51; C -1.35 5.42 1.41; H -1.36 5.36 2.51; C 1.34 2.38 1.38; H 1.35 2.45 2.48; C 6.74 2.38 1.38; H 6.74 2.45 2.48; C 9.43 0.75 1.41; H 9.42 0.69 2.51"}}, {"copies": 10, "per_nm²": 9.9, "each_further_copy_eV": {"rev-vdW-DF2": 1.4, "r²SCAN+rVV10": 1.49, "optB88-vdW": 1.5, "RPBE": 1.98, "range": "0.58 eV, 36% of their mean size (0.10 eV without RPBE)", "signs": "agree"}, "mean_of_all_copies_eV": {"rev-vdW-DF2": 0.86, "r²SCAN+rVV10": 0.9, "optB88-vdW": 0.93, "RPBE": 1.31}, "in_rev-vdW-DF2": {"copies_by_their_bonds": {"C to 3 Rh": 10}, "bonds_to_the_slab_Å": {"C–Rh": "1.96 to 2.01"}, "to_the_nearest_other_copy_Å": "2.70 to 3.15", "mean_bader_charge_e": -0.26, "work_function_eV": 3.92, "largest_move_of_a_slab_atom_Å": 0.23, "the_last_copy's_wavenumbers_cm-1": "468 475 633 800 801 2968", "structure_Å": "C 4.07 0.76 1.40; H 4.12 0.73 2.50; C 8.04 3.07 1.44; H 7.99 3.08 2.54; C -1.34 5.51 1.44; H -1.36 5.54 2.54; C -3.97 7.01 1.39; H -3.99 7.01 2.49; C 5.41 4.60 1.39; H 5.40 4.62 2.49; C 8.02 0.06 1.38; H 8.04 0.04 2.48; C 1.26 7.03 1.38; H 1.29 7.02 2.48; C 1.35 2.33 1.39; H 1.37 2.32 2.49; C 10.76 0.00 1.36; H 10.78 0.00 2.46; C 2.69 4.68 1.36; H 2.70 4.67 2.46"}}, {"copies": 12, "per_nm²": 11.9, "each_further_copy_eV": {"rev-vdW-DF2": 1.56, "r²SCAN+rVV10": 1.67, "optB88-vdW": 1.65, "RPBE": 2.12, "range": "0.56 eV, 32% of their mean size (0.11 eV without RPBE)", "signs": "agree"}, "mean_of_all_copies_eV": {"rev-vdW-DF2": 0.98, "r²SCAN+rVV10": 1.03, "optB88-vdW": 1.05, "RPBE": 1.45}, "in_rev-vdW-DF2": {"copies_by_their_bonds": {"C to 3 Rh": 12}, "bonds_to_the_slab_Å": {"C–Rh": "1.96 to 2.03"}, "to_the_nearest_other_copy_Å": "2.63 to 2.91", "mean_bader_charge_e": -0.26, "work_function_eV": 3.7, "largest_move_of_a_slab_atom_Å": 0.31, "the_last_copy's_wavenumbers_cm-1": "425 470 643 816 821 2970", "structure_Å": "C 5.26 3.05 1.43; H 5.21 3.02 2.53; C -1.37 6.95 1.39; H -1.39 6.89 2.49; C 1.32 2.28 1.39; H 1.31 2.22 2.49; C 8.18 3.13 1.45; H 8.26 3.13 2.55; C 2.82 4.75 1.38; H 2.84 4.76 2.49; C 9.49 0.86 1.45; H 9.53 0.93 2.55; C 2.57 7.72 1.43; H 2.52 7.69 2.53; C -0.06 4.68 1.38; H -0.12 4.70 2.48; C -2.76 9.35 1.38; H -2.81 9.37 2.48; C 5.48 7.80 1.45; H 5.56 7.79 2.55; C 6.80 5.52 1.45; H 6.83 5.59 2.55; C 5.52 0.08 1.38; H 5.54 0.09 2.49"}}, {"copies": 14, "per_nm²": 13.9, "each_further_copy_eV": {"rev-vdW-DF2": 2.33, "r²SCAN+rVV10": 2.47, "optB88-vdW": 2.52, "RPBE": 3.06, "range": "0.73 eV, 28% of their mean size (0.19 eV without RPBE)", "signs": "agree"}, "mean_of_all_copies_eV": {"rev-vdW-DF2": 1.17, "r²SCAN+rVV10": 1.24, "optB88-vdW": 1.26, "RPBE": 1.68}, "in_rev-vdW-DF2": {"copies_by_their_bonds": {"C to 3 Rh": 14}, "bonds_to_the_slab_Å": {"C–Rh": "1.94 to 2.00"}, "to_the_nearest_other_copy_Å": "2.58 to 2.98", "mean_bader_charge_e": -0.25, "work_function_eV": 3.42, "largest_move_of_a_slab_atom_Å": 0.21, "the_last_copy's_wavenumbers_cm-1": "483 498 653 835 859 2971", "structure_Å": "C 1.27 2.32 1.39; H 1.25 2.30 2.49; C 2.68 4.65 1.40; H 2.68 4.65 2.50; C 4.11 2.32 1.39; H 4.12 2.30 2.49; C 5.40 0.08 1.39; H 5.38 0.11 2.49; C -0.03 0.08 1.39; H -0.02 0.10 2.49; C -1.42 6.95 1.39; H -1.45 6.95 2.49; C 2.69 0.00 1.41; H 2.68 0.01 2.52; C 8.08 3.12 1.43; H 8.08 3.11 2.53; C 5.50 4.61 1.40; H 5.50 4.60 2.50; C -4.00 6.95 1.39; H -3.97 6.95 2.49; C 2.68 9.48 1.39; H 2.68 9.48 2.50; C 1.31 7.02 1.40; H 1.30 7.03 2.50; C 4.05 7.02 1.40; H 4.05 7.03 2.50; C -0.13 4.61 1.39; H -0.13 4.60 2.50"}}, {"copies": 16, "per_nm²": 15.9, "each_further_copy_eV": {"rev-vdW-DF2": 2.4, "r²SCAN+rVV10": 2.54, "optB88-vdW": 2.59, "RPBE": 3.12, "range": "0.72 eV, 27% of their mean size (0.19 eV without RPBE)", "signs": "agree"}, "mean_of_all_copies_eV": {"rev-vdW-DF2": 1.33, "r²SCAN+rVV10": 1.4, "optB88-vdW": 1.43, "RPBE": 1.86}, "in_rev-vdW-DF2": {"copies_by_their_bonds": {"C to 3 Rh": 16}, "bonds_to_the_slab_Å": {"C–Rh": "1.97 to 1.98"}, "to_the_nearest_other_copy_Å": "2.69 to 2.70", "mean_bader_charge_e": -0.25, "work_function_eV": 3.17, "largest_move_of_a_slab_atom_Å": 0.17, "the_last_copy's_wavenumbers_cm-1": "538 539 660 877 879 2977", "structure_Å": "C 1.33 2.34 1.39; H 1.33 2.34 2.49; C 4.03 2.34 1.39; H 4.02 2.34 2.49; C 5.38 4.68 1.39; H 5.37 4.68 2.49; C -1.36 7.01 1.39; H -1.36 7.01 2.49; C 6.72 7.01 1.39; H 6.72 7.01 2.49; C 2.68 9.34 1.39; H 2.68 9.35 2.49; C 6.72 2.34 1.39; H 6.72 2.34 2.49; C -0.01 9.34 1.39; H -0.02 9.35 2.49; C 8.07 4.68 1.39; H 8.07 4.68 2.49; C -2.71 9.34 1.39; H -2.71 9.35 2.49; C 9.42 2.34 1.39; H 9.42 2.34 2.49; C 5.38 9.34 1.39; H 5.37 9.35 2.49; C -0.01 4.68 1.39; H -0.02 4.68 2.49; C 4.03 7.01 1.39; H 4.02 7.01 2.49; C 2.68 4.68 1.39; H 2.68 4.68 2.49; C 1.33 7.01 1.39; H 1.33 7.01 2.49"}}], "denser_layers": "With 17 copies PET-MAD's relaxations left no such layer: two copies came within bonding distance (32 starts). DFT didn't try that count. So the last row is where the search ended, and a real layer may saturate before or after it.", "whether_the_methods_agree_on_further_copies": {"margin_eV": 0.05, "on_each_member's_sign": {"agree": 8, "disagree": 0}, "on_each_pair's_order": {"agree": 28, "disagree": 0}}, "run_times": ["a search for a fragment's layers with the learned potential PET-MAD (104 atoms): 814 s on 16 vCPUs (AMD EPYC).", "anneals by molecular dynamics, and relaxations with a learned potential, and not DFT, 8 runs (66 to 96 atoms): 94 to 116 s each on one shared H100.", "relaxations with a learned potential, and not DFT, 8 runs (66 to 96 atoms): 1 s each on one shared H100.", "rev-vdW-DF2 relaxation of a slab in our DFT code, 30 runs (64 to 96 atoms): 26 to 64 s each on 16 vCPUs (AMD EPYC).", "rev-vdW-DF2 single point on a slab in our DFT code, with a search for lower electronic states, 10 runs (64 to 96 atoms): 21 to 271 s each on 16 vCPUs (AMD EPYC).", "r²SCAN+rVV10 single point on a slab in our DFT code, with a search for lower electronic states, 9 runs (64 to 96 atoms): 103 to 156 s each on 16 vCPUs (AMD EPYC).", "optB88-vdW single point on a slab in our DFT code, with a search for lower electronic states, 9 runs (64 to 96 atoms): 32 to 50 s each on 16 vCPUs (AMD EPYC).", "RPBE single point on a slab in our DFT code, with a search for lower electronic states, 9 runs (64 to 96 atoms): 26 to 42 s each on 16 vCPUs (AMD EPYC).", "rev-vdW-DF2 force constants of an adsorbate by finite differences in our DFT code, 8 runs (66 to 96 atoms): 113 to 150 s each on 16 vCPUs (AMD EPYC)."]}